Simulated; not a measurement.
{"formula": "Ce3AlC", "space_group": "Pm-3m", "property": "a calculation that gave no result", "of": {"calculation": "magnetocrystalline anisotropy", "settings": {"functional": "r2SCAN", "self-consistent": false}}, "method": {"name": "magnetocrystalline anisotropy, for the crystal as relaxed in r²SCAN", "program": "dft"}, "notes": ["The remaining notes are on the crystal's structure and ground state.", "r²SCAN leaves the 4f electron of trivalent Ce at the Fermi level, which can make an insulator a metal. A partly filled 4f shell has several states in r²SCAN, and a calculation can end in one that is up to 0.1 eV per atom above the lowest.", "r²SCAN can give a metal moments that are too large, or that the real one lacks, and can choose the wrong order."], "structure": {"cell": {"a": 4.986}, "sites": [["Ce", "3c", 0, 0.5, 0.5], ["Al", "1a", 0, 0, 0], ["C", "1b", 0.5, 0.5, 0.5]], "relaxed_in": "r²SCAN", "starting_structure": "a calculated one from the Materials Project"}, "ground_state": {"method": "r²SCAN", "program": "dft", "energy_above_hull_meV_per_atom": 0, "magnetic_order": "ferromagnetic"}, "notes_on_the_results": {"notes": ["No orbital moments are given, since the spins' response to spin–orbit coupling could not be solved. By its cubic symmetry the crystal has no anisotropy of second order."]}, "run_times": {"this_calculation": ["r²SCAN single point with force-theorem magnetic anisotropy, stopped by an error (5 atoms, 500 k-points, spin-polarised): 13 s on 16 vCPUs (AMD EPYC)."]}}